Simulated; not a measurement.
{"formula": "CsLiGd2S4", "space_group": "Cmcm", "property": "relaxed structure and formation energy", "method": {"name": "r²SCAN+rVV10", "program": "dft"}, "notes": ["A learned potential took the relaxation's first steps, and DFT finished it. No distortion of lower symmetry was looked for, except any that an order of spins or orbitals brings, so the crystal may be unstable against one.", "The hull is built from a list of measured and predicted phases of these elements, in the same method. Most of those were relaxed by a learned potential and then loosely by DFT, which in a few left the potential's cell as it was.", "A label such as S1 counts that element's sites, in the structure's order.", "Our list of phases has no other structure of this formula, so none was compared.", "The gap in r²SCAN+rVV10 is typically 20 to 30% too narrow, by our tests.", "r²SCAN+rVV10 can choose the wrong magnetic order, or give one to a crystal that really has none."], "values": {"formation_energy_eV_per_atom": -2.113, "energy_above_hull_meV_per_atom": 0, "cohesive_energy_eV_per_atom": 5.02, "band_gap_eV": 2.23, "gap_is_direct": false, "least_direct_gap_eV": 2.28, "density_g_per_cm3": 4.83, "volume_Å3_per_atom": 25.05, "magnetic_order": "antiferromagnetic", "kind_of_order_is_decided_in_this_method": true, "net_moment_μB_per_formula_unit": 0.0, "dimensions_of_bonding": 3, "is_polar": false, "nearest_neighbours_Å": {"Li–S": 2.36, "Gd–S": 2.74, "Cs–S": 3.38}, "neighbours": {"Cs": "8 S (2 at 3.38, 4 at 3.48 and 2 at 3.82 Å) and 2 Li at 3.68 Å [1 more S at 4.24 Å]", "Li": "4 S (2 at 2.36 and 2 at 2.37 Å) [LiS₄ tetrahedron, angles 104 to 122°]", "Gd": "6 S at 2.74 to 2.89 Å [GdS₆ octahedron, angles 81 to 98°]", "S1": "4 Gd at 2.89 Å and 2 Cs at 3.82 Å", "S2": "2 Li at 2.36 Å (120° apart), 2 Gd at 2.76 Å and 2 Cs at 3.38 Å", "S3": "1 Li at 2.37 Å, 3 Gd (2 at 2.74 and 1 at 2.75 Å) and 2 Cs at 3.48 Å"}, "shortest_distances_of_other_pairs_Å": {"Li–Gd": 3.43}, "lowest_mixture_of_other_formulas": [{"formula": "LiGdS2", "space_group": "R-3m", "share_of_atoms": 0.5, "formation_energy_eV_per_atom": -2.083, "structure_is_from": "the Materials Project"}, {"formula": "CsGdS2", "space_group": "P6_3/mmc", "share_of_atoms": 0.5, "formation_energy_eV_per_atom": -2.139}], "energy_above_that_mixture_meV_per_atom": -1}, "structure": {"cell": {"a": 4.089, "b": 13.88, "c": 14.122}, "sites": [["Cs", "4c", 0, 0.1046, 0.25], ["Li", "4c", 0, 0.8254, 0.25], ["Gd", "8f", 0, 0.3658, 0.0595], ["S", "4a", 0, 0, 0], ["S", "4c", 0, 0.4104, 0.25], ["S", "8f", 0, 0.258, 0.6035]], "relaxed_in": "r²SCAN+rVV10", "before_relaxation": {"source": "a guess, made by putting other elements into another crystal's structure, and relaxing or resizing it with learned potentials", "space_group": "Cmcm", "cell": {"a": 4.127, "b": 14.026, "c": 14.19}, "sites": [["Cs", "4c", 0, 0.1051, 0.25], ["Li", "4c", 0, 0.8259, 0.25], ["Gd", "8f", 0, 0.3655, 0.0595], ["S", "4a", 0, 0, 0], ["S", "4c", 0, 0.4099, 0.25], ["S", "8f", 0, 0.2565, 0.6027]]}}, "notes_on_the_results": {"notes": ["Through its 4 S, Li shares edges with 4 Gd, and corners with 2 Li (Li–S–Li 120°) and 2 Gd. Through its 6 S, Gd shares edges with 2 Li and 5 Gd, and corners with 1 Li and 3 Gd (Gd–S–Gd 154 to 180°). That count leaves out Cs.", "The formation energy is relative to bcc Cs, bcc Li, ferromagnetic hcp Gd and orthorhombic S₈.", "The relaxed crystal is itself among the listed phases, one built by analogy with a form of CsGd₂CuS₄.", "The band gap is indirect, from a point near k = (0, 1, 0.39) to the zone-boundary point k = (0, 1, 0). At their nearest, the two edges' k-points lie 0.17 Å⁻¹ apart. The least direct gap lies at a point near k = (0, 1, 0.33). Here k is in the reciprocal axes of the conventional cell."], "on_the_method": {"known_error": "On compounds with a large volume per atom in our tests, it missed measured formation enthalpies by 0.06 eV per atom and volumes by 1.7% on average. Its competing phases and elements may have used any of our builds. Put on one zero, their energies agreed within 0.13 meV per atom in nine of ten, but about one magnetic run in fifty ended in another state."}}, "run_times": {"relaxation_and_ground_state": ["The learned potential PET-OMat, first guess at the structure, which DFT may not use (16 atoms): 8 s on 4 vCPUs (Intel Xeon).", "r²SCAN+rVV10 single point, 7 runs (16 atoms, spin-polarised): from 12 s (20 k-points, light settings) to 30 s (24 k-points) on 4 vCPUs, summing to 2.1 min.", "r²SCAN+rVV10 single point, 11 runs (spin-polarised): from 7 s (32 atoms, 12 k-points, light settings) to 22 s (16 atoms, 96 k-points) on 16 vCPUs (AMD EPYC), summing to 1.9 min.", "r²SCAN+rVV10 relaxation (16 atoms, 24 k-points, spin-polarised, 5 steps): 15 s on 16 vCPUs (AMD EPYC).", "r²SCAN+rVV10 single point with band energies, 3 runs (16 atoms, 96 k-points, spin-polarised): from 19 s (bands at 26 k-points) to 23 s (bands at 60 k-points) on 16 vCPUs (AMD EPYC), summing to 64 s.", "Together these used 61 vCPU-minutes."]}}